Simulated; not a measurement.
{"formula": "Ba2CaReO6", "space_group": "P-1", "property": "surface energy and work function", "of": {"face": "(1 0 0)", "termination": "half a plane of Ca, with BaO2 at 1.24 Å beneath it as cut"}, "method": {"name": "r²SCAN on a slab", "program": "dft", "known_error": "In our r²SCAN tests on four faces of Fe and Ni, work functions were 0.25 to 1.0 eV too low, and Fe's mean surface energy matched measurement; other magnets' are untested."}, "notes": ["The slab was started in the crystal's magnetic order, and no other was tried at the face.", "The surface stress is rough: in our test on one face of a metal, it went from 0.8 to 1.9 N/m with the mesh and the thickness.", "The moments are sizes, for each element's outermost atoms, however deep those lie. Each is within a sphere whose radius is about 0.4 of its atom's shortest bond, so a change in that bond at the face changes the value by that alone.", "The cut leaves half of one plane on each side, and a face that ends in a whole plane can have very different values.", "The cut breaks 19.8 Ba–O (2.86 to 3.11 Å) and 9.9 Ca–O (2.28 Å) bonds per nm², for the two new faces together.", "The slab is bare and stoichiometric. A learned potential (PET-OMat) chose its cut and starting positions, from which r²SCAN relaxed it. A reconstruction may have been missed, and no other thickness was tried.", "The values leave out spin–orbit coupling.", "The remaining notes are on the crystal's structure and ground state.", "The crystal's structure is within 0.1 Å of space group R-3.", "The ground state's two gaps alone don't show whether spin–orbit coupling has inverted the bands.", "The magnetic orders were compared without spin–orbit coupling, which is strong on Re, and can change which is lowest.", "r²SCAN can choose the wrong magnetic order, or give one to a crystal that really has none."], "caution": "Some of these results are doubtful; see the notes after them.", "values": {"surface_energy_J_per_m2": 1.09, "work_function_eV": 1.91, "tensile_surface_stress_averaged_over_directions_N_per_m": 0.4, "outer_atoms_move_out_from_slab_middle_A": {"Ca": -0.15}, "moment_within_spheres_of_topmost_atoms_μB": {"Re": 0.35}, "their_moment_within_spheres_in_the_crystal_μB": {"Re": 0.38}}, "structure": {"cell": {"a": 5.902, "b": 5.903, "c": 5.905, "alpha": 60.42, "beta": 60.38, "gamma": 60.36}, "sites": [["Ba", "2i", 0.2501, 0.2501, 0.2503], ["Ca", "1a", 0, 0, 0], ["Re", "1h", 0.5, 0.5, 0.5], ["O", "2i", 0.2517, 0.2912, 0.7331], ["O", "2i", 0.2704, 0.7508, 0.7061], ["O", "2i", 0.2903, 0.7276, 0.2528]], "relaxed_in": "r²SCAN", "starting_structure": "a measured one from the Crystallography Open Database", "slab": {"atoms": 80, "thickness_A": 19.4, "surface_cell": {"a": 5.94, "b": 10.21, "gamma": 90.0}}}, "ground_state": {"method": "r²SCAN", "program": "dft", "energy_above_hull_meV_per_atom": 0, "magnetic_order": "antiferromagnetic", "kind_of_order_is_decided_in_this_method": false}, "notes_on_the_results": {"notes": ["Those differ slightly, which adds to the error of any difference between the runs, and can by itself fail a check.", "Another cut of this face gives 1.09 J/m², as the mean of its two sides.", "The remaining notes are on the crystal's structure and ground state.", "The crystal's relaxation began in space group I4/m with 10 atoms in the primitive cell, and didn't keep that symmetry.", "Without a U, the gap in r²SCAN of a compound with moments on an open d shell can be several times too narrow."]}, "run_times": {"this_property": ["The learned potential PET-OMat, first guess at the structure, which DFT may not use (20 atoms): 9 s on 4 vCPUs (AMD EPYC).", "The learned potential PET-OMat, screening and relaxations of candidate slabs, 4 runs: from 95 s (at most 96 atoms, 1 face) to 4.7 min (at most 200 atoms, 4 faces) on 16 vCPUs, summing to 12 min.", "r²SCAN relaxation in a fixed cell, 5 runs (spin-polarised, cell with vacuum): from 6.0 min (60 atoms, 28 k-points, 8 steps) to 12 min (80 atoms, 21 k-points, 8 steps) on 16 vCPUs, summing to 41 min.", "r²SCAN single point, 8 runs (spin-polarised): from 2.5 min (20 atoms, 700 k-points) to 34 min (80 atoms, 60 k-points, cell with vacuum) on 16 vCPUs, summing to 79 min.", "r²SCAN single point (60 atoms, 60 k-points, spin-polarised, cell with vacuum): 25 min on 16 vCPUs (Intel Xeon).", "Together these used 42 vCPU-hours.", "These runs were for 5 cuts of its faces together."]}}